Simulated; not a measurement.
{"formula": "Cu2GeTe2S", "space_group": "Imm2", "property": "Bader charges", "method": {"name": "r²SCAN, with Bader's analysis of the density", "program": "our DFT code", "known_error": "In our tests on over 100 crystals, our DFT code's and VASP's mean charges of an element differed by 0.01 e in the median, and by about 0.3 e at most, in perchlorates, where our DFT code's match a calculation with all the electrons."}, "notes": ["A Bader charge is not an oxidation state: in a salt it's usually smaller, and in an alloy it also counts how the atoms share the space.", "Our own script averages the atoms' charges, and gives any maximum of the density on a bond between two like atoms of a non-metal or metalloid to those atoms.", "Electrons between the atoms, as in an electride, count as an atom's unless the density has a maximum there.", "The values leave out spin–orbit coupling.", "The remaining notes are on the crystal's structure and ground state.", "r²SCAN puts Cu's and Ag's filled d levels too high, so such a compound's gap is typically 0.6 to 1.1 eV too narrow, and can close."], "structure": {"cell": {"a": 4.16, "b": 12.259, "c": 5.592}, "sites": [["Cu", "4d", 0, 0.3495, 0], ["Ge", "2a", 0, 0, 0.0404], ["Te", "4d", 0, 0.1705, 0.7596], ["S", "2b", 0, 0.5, 0.7664]], "relaxed_in": "r²SCAN", "starting_structure": "a calculated one from the Open Quantum Materials Database"}, "values": {"mean_charges_e": {"Cu": 0.3, "Ge": 0.71, "Te": -0.28, "S": -0.76}, "mean_basin_volumes_Å3": {"Cu": 15.7, "Ge": 19.2, "Te": 33.7, "S": 24.4}}, "ground_state": {"method": "r²SCAN", "program": "our DFT code", "energy_above_hull_meV_per_atom": 57, "magnetic_order": "none"}, "run_times": {"this_property": ["Our DFT code, r²SCAN single point with Bader charges (6 atoms, 576 k-points): 30 s on 4 vCPUs (AMD EPYC)."]}}